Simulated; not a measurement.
{"formula": "LaFeGe2", "space_group": "P-1", "property": "magnetic moments under pressure", "method": {"name": "r²SCAN, from cells of slightly less and more volume with the shape and atoms relaxed, at 0 K", "program": "dft", "known_error": "In our tests of r²SCAN on three strongly magnetic metals, the net moment's fall with pressure was within 12% of the measured one in two of them, but three times too small in YFe₂, and in 29 crystals whose d ln m/d ln V was 1 or more, another meta-GGA found no magnetic order in half, and typically differed by a factor of two in the rest."}, "notes": ["The remaining notes are on the crystal's structure and ground state.", "r²SCAN puts the magnetic metals Cr, Fe and Co too low in energy beside many of their compounds, so one that has been made can seem unstable, most of all where that element is among its competing phases.", "A non-collinear magnetic order, of which none was calculated, may be lower.", "r²SCAN can give a metal moments that are too large, or that the real one lacks, and can choose the wrong order."], "values": {"log_moment_slope_with_log_volume": 1.01, "hydrostatic_bulk_modulus_GPa": 84.4}, "structure": {"cell": {"a": 4.326, "b": 4.471, "c": 8.642, "alpha": 104.27, "beta": 90.05, "gamma": 90.25}, "sites": [["La", "2i", 0.2481, 0.1146, 0.2102], ["Fe", "2i", 0.2233, 0.3611, 0.6244], ["Ge", "2i", 0.2462, 0.4507, 0.909], ["Ge", "2i", 0.2699, 0.7862, 0.5003]], "relaxed_in": "r²SCAN", "starting_structure": "a calculated one from the Alexandria database"}, "ground_state": {"method": "r²SCAN", "program": "dft", "energy_above_hull_meV_per_atom": 45, "magnetic_order": "antiferromagnetic"}, "notes_on_the_results": {"notes": ["With 2% less and more volume (steps of 0.02 in ln V), and the shape and atoms relaxed, in the same magnetic order, the pressure changes by +1.76 and −1.62 GPa, which is a bulk modulus of 84.4 GPa. Each 1% of volume changes a by 0.34%, b by 0.31% and c by 0.33%, and the angles too.", "The integral of the spin density's size, which is 0.75 μB per atom, changes by −2.11% when squeezed and by +1.94% when stretched, so d ln m/d ln V is 1.01.", "The remaining notes are on the crystal's structure and ground state.", "The crystal's relaxation began in space group P2_1/m with 8 atoms in the primitive cell, and didn't keep that symmetry."]}, "run_times": {"this_property": ["r²SCAN relaxation in a fixed cell, 11 runs (16 atoms, 280 k-points, spin-polarised): from 61 s (2 steps) to 3.2 min (6 steps) on 16 vCPUs (AMD EPYC), summing to 23 min."]}}